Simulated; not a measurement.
{"formula": "CsBi3S5", "space_group": "Pnma", "property": "spin–orbit splittings at the band edges", "method": {"name": "r²SCAN with spin–orbit coupling", "program": "dft", "known_error": "In our tests on 11 semiconductors with no atom heavier than tellurium, r²SCAN's split-off energies were typically 5% under the measured ones (in Carrier and Wei, arXiv:cond-mat/0403409), while its gaps are usually too narrow, and its spin splittings have had only one test against measurement (Sakano et al., arXiv:1205.3005)."}, "notes": ["The bands, and so the gap, were made self-consistent with spin–orbit coupling, with no atom moved.", "The crystal has an inversion, which with time reversal keeps every level twofold, so no band's spins are split.", "The ground state's gap with the coupling is from another run, whose band edges were sought in another way.", "Coordinates of k are in the reciprocal axes of the conventional cell.", "The remaining notes are on the crystal's structure and ground state.", "Without spin–orbit coupling, the gap in r²SCAN+rVV10 of a compound of Pb, Bi or Po can be far wider than the real one, as it is in PbTe and Bi₂Te₃.", "With spin–orbit coupling a gap in r²SCAN+rVV10 is usually too narrow, so it needn't be nearer the real one than the gap without."], "caution": "The crystal's structure or ground state is in some doubt; see the notes after the results.", "values": {"r²SCAN_gap_without_the_coupling_eV": 1.73, "r²SCAN_gap_with_the_coupling_eV": 1.31, "valence_top_at": "near k = (0, 0.32, 0)", "conduction_bottom_at": "near k = (0.33, 0, 0.17)", "valence_spin_splitting_meV": 0, "valence_spin_splitting_coefficient_α_eV_Å": 0, "conduction_spin_splitting_meV": 0, "conduction_spin_splitting_coefficient_α_eV_Å": 0}, "structure": {"cell": {"a": 12.115, "b": 4.069, "c": 21.077}, "sites": [["Cs", "4c", 0.0036, 0.25, 0.1093], ["Bi", "4c", 0.1291, 0.25, 0.6462], ["Bi", "4c", 0.1463, 0.25, 0.307], ["Bi", "4c", 0.3326, 0.25, 0.9742], ["S", "4c", 0.0114, 0.25, 0.418], ["S", "4c", 0.225, 0.25, 0.8664], ["S", "4c", 0.2487, 0.25, 0.1909], ["S", "4c", 0.2857, 0.25, 0.5266], ["S", "4c", 0.4884, 0.25, 0.7573]], "relaxed_in": "r²SCAN+rVV10", "starting_structure": "a measured one from the Crystallography Open Database"}, "ground_state": {"method": "r²SCAN+rVV10", "program": "dft", "energy_above_hull_meV_per_atom": 0, "magnetic_order": "none"}, "notes_on_the_results": {"notes": ["Without the coupling, neither edge is a threefold level that lies clear of the other bands, so no split-off energy is given.", "The remaining notes are on the crystal's structure and ground state.", "The ground state's band edges weren't searched for again with spin–orbit coupling, so its gap with that may be too wide."]}, "run_times": {"this_property": ["r²SCAN single point (36 atoms, 10 k-points): 32 s on 4 vCPUs (Intel Xeon).", "r²SCAN single point (36 atoms, 40 k-points): 16 s on 16 vCPUs (AMD EPYC).", "r²SCAN single point with band energies, 2 runs (36 atoms, 10 k-points): 9 s (bands at 15 k-points) and 28 s (bands at 33 k-points) on 16 vCPUs.", "r²SCAN+SOC single point with band energies (36 atoms, 10 k-points, with a search for the band edges over many further k-points): 1.8 min on 16 vCPUs (Intel Xeon).", "Together these used 45 vCPU-minutes."]}}